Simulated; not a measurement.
{"step": "RuH(PF2)2(PF3)* → RuH(PF2)(PF3)* + PF2*", "face": "Ru(0001)", "about": "Part of a network of reactions for the thermal atomic layer deposition of Ru on itself. The slab was cut from the crystal at rev-vdW-DF2's lattice (a = 2.711, c = 4.276 Å), and is 6.4 Å thick, with its lowest 50% of atoms held. In rev-vdW-DF2's tests of this slab with Cl, CO and an adatom, a finer k-mesh than the energies' moved an energy of adsorption by up to 0.01 eV (0.5%), a wider cell (where the site was the same) by 0.01 eV (0.6%), and more held layers by 0.07 eV (3.3%), where the percentages are of those energies' mean size.", "method": "Plane-wave PAW DFT in our DFT code. rev-vdW-DF2 made the structures and vibrations, from starts that learned potentials proposed, and r²SCAN+rVV10, optB88-vdW and RPBE are single points on those structures. optB88-vdW is close kin to rev-vdW-DF2, so their agreement shows little, and RPBE has no dispersion, so it binds large fragments too weakly. A star marks what is adsorbed. Each fragment is alone in its cell on a clean face, where a film that grows is crowded and rough. Energies are electronic, with no zero-point energy unless they say so. The slab is Ru100, with its lowest 50 atoms held, in a cell of 1.59 nm² by 25 Å, with a dipole correction. Its k-mesh is 2×2 shifted for structures and 3×3 shifted for energies, which are extrapolated from a Gaussian smearing of 0.2 eV. Each energy had a search for lower electronic states. rev-vdW-DF2's also tested for a magnet, and the other methods have spin only where it found one. Wavenumbers are with the slab held still, so by the reduced mass the stretch of a bond to one of its atoms is too low, by up to about half where that atom is much the lighter. Reactants and products are each at their lowest found, and apart, from runs that aren't among those timed here. Atoms count as bonded within 1.22 times the sum of their covalent radii plus 0.1 Å, and hollows of different stacking aren't told apart.", "search": "The learned potential PET-MAD began 18 scans and 40 guesses with the bonds half made, and refined the lowest, which it also tried at 24 other places. Another learned potential climbed from 32 copies of the lowest tops. DFT tried 3 of the lowest paths, and a lower one may exist. Moves between sites and conformers are taken to be faster than the step. One calculator jumped between all these structures, which is the likely cause of any warning on its trajectory's energy.", "known_errors": ["Against 15 barriers of small molecules on Ru, Rh, Ir and NiAl, derived from measurements (three are those of functionals that match molecular beams, one of them RPBE), the mean absolute error was 0.41 eV (46% of the mean size) in rev-vdW-DF2, 0.50 (55%) in r²SCAN+rVV10, 0.35 (39%) in optB88-vdW and 0.16 (18%) in RPBE. On average rev-vdW-DF2 put the 7 from the gas 0.56 eV (77%) too low, the 5 splittings on the surface 0.29 eV (31%) too low and the 3 recombinations 0.28 eV (22%) too high. In rev-vdW-DF2, 29 differences between them of over 0.2 eV (0.87 on average) were 58% off, and 86% had the right sign. So rev-vdW-DF2 missed our pass mark (0.2 eV and 25%, with differences under 50% off and 85% right in sign). RPBE met it. Trends between faces are barely tested. No measured case had a halogen, a precursor or a large ligand, or was on Mo or a silicide.", "In all 26 whole reactions that were checked against tabulated enthalpies (of metal halides, carbonyls and RuO₄), all four methods put the way from the gaseous precursor to the film too far uphill, by a mean 1.6 to 1.9 eV a molecule (47% to 57% of the mean size). Their spread doesn't show this error, and how it's shared among the steps is unknown.", "A random 162 steps were searched again on PET-MAD alone, about three times as hard and from another seed. In rev-vdW-DF2 its top was over 0.1 eV lower (about 14% of a typical barrier) in 24, and that much higher in 11. Only 10 of the lower ones were converged saddles that lead to the products, and those were at most 0.5 eV lower.", "As a test of the program alone, VASP made r²SCAN+rVV10 single points on the same structures for 1099 steps of smaller fragments without spin. Its barriers differed from our DFT code's by a mean 0.004 eV (0.6% of their mean size), and by at most 0.03."], "outcome": "The top is a saddle that was converged on DFT's forces, with a negative curvature along its mode. DFT relaxations from its two sides gave the structures before and after it. Those could stop at 0.05 eV/Å, so either may be a shelf and no true minimum.", "top_above_the_reactants_eV": {"r²SCAN+rVV10": 0.5, "optB88-vdW": 0.5, "RPBE": 0.69}, "reaction_energy_eV": {"rev-vdW-DF2": 0.24, "r²SCAN+rVV10": 0.19, "optB88-vdW": 0.21, "RPBE": 0.2, "range": "0.05 eV, 24% of their mean size (0.05 eV without RPBE)", "signs": "agree"}, "rates": {"about": "By transition-state theory, at kT/h over the highest in free energy of the top and the two sides, with no tunnelling, diffusion or count of equivalent paths. Where two fragments meet, a constant is per site, and is to be multiplied by both coverages. The adsorbate's atoms vibrate harmonically on a rigid slab, with imaginary modes and those under 50 cm⁻¹ raised to that, which understates the entropy of what is loosely bound.", "°C": [200, 300, 400], "forward": {"rev-vdW-DF2_zero_point_change_to_the_top_eV": 0.02, "rev-vdW-DF2_prefactor_over_the_top_at_300_°C_per_s": "2.0e+12", "log10_rate_constant_per_s": {"rev-vdW-DF2": [6.4, 7.5, 8.2], "r²SCAN+rVV10": [6.8, 7.8, 8.5], "optB88-vdW": [6.8, 7.7, 8.4], "RPBE": [4.8, 6.1, 7.0], "range": [2.0, 1.7, 1.5], "range_without_RPBE": [0.4, 0.3, 0.3]}}, "backward": {"rev-vdW-DF2_zero_point_change_to_the_top_eV": -0.01, "rev-vdW-DF2_prefactor_over_the_top_at_300_°C_per_s": "1.1e+12", "log10_rate_constant_per_s": {"rev-vdW-DF2": [9.1, 9.6, 10.0], "r²SCAN+rVV10": [8.9, 9.4, 9.8], "optB88-vdW": [9.0, 9.6, 9.9], "RPBE": [6.9, 7.8, 8.5], "range": [2.2, 1.8, 1.5], "range_without_RPBE": [0.2, 0.2, 0.2]}}}, "in_rev-vdW-DF2": {"apart": {"RuH(PF2)2(PF3)*": "Ru to 3 Ru; P to 3 Ru (×2); H to 1 Ru", "RuH(PF2)(PF3)*": "Ru to 3 Ru; P to 2 Ru; H to 1 Ru", "PF2*": "P to 3 Ru"}, "along_the_path": {"before": {"eV_against_the_top_on_the_structures_mesh": -0.22, "parting_Ru1–P10_Å": 2.91, "bonded": "Ru to 3 Ru; P to 2 Ru; P to 3 Ru; H to 1 Ru"}, "top": {"eV_against_the_top_on_the_structures_mesh": 0.0, "parting_Ru1–P10_Å": 3.3, "bonded": "Ru to 3 Ru; P to 2 Ru; P to 3 Ru; H to 1 Ru"}, "after": {"eV_against_the_top_on_the_structures_mesh": -0.18, "parting_Ru1–P10_Å": 3.9, "bonded": "Ru to 3 Ru; P to 2 Ru; P to 3 Ru; H to 1 Ru"}}, "at_the_top": {"bonds_to_the_slab_Å": {"Ru1–Ru(s)": [2.42, 2.66, 2.77], "P7–Ru(s)": [2.29, 2.92], "P10–Ru(s)": [2.25, 2.39, 2.5], "H12–Ru(s)": [1.78]}, "own_bonds_Å": {"Ru1–P3": 2.19, "F2–P3": 1.58, "P3–F4": 1.58, "P3–F5": 1.58, "Ru1–P7": 2.29, "F6–P7": 1.62, "P7–F8": 1.61, "F9–P10": 1.62, "P10–F11": 1.69, "Ru1–H12": 1.85}, "bader_charge_e": -0.47, "bader_charges_e": {"Ru1": 0.18, "F2": -0.8, "P3": 2.38, "F4": -0.8, "F5": -0.79, "F6": -0.8, "P7": 1.45, "F8": -0.8, "F9": -0.78, "P10": 1.28, "F11": -0.77}, "work_function_eV": {"clean": 5.29, "with_it": 5.75}, "d_band_centre_of_the_bonded_atoms_when_clean_eV": -1.46, "largest_move_of_a_slab_atom_Å": 0.11, "wavenumbers_cm-1": "66i 29 31 34 54 71 88 112 126 143 153 156 165 184 197 210 230 239 275 285 345 353 381 388 431 470 487 564 722 728 744 806 819 829 1015 1355", "structure_Å": "Ru1 0.00 0.00 2.05; F2 -0.73 2.85 3.47; P3 -0.94 1.29 3.56; F4 -2.51 1.29 3.68; F5 -0.60 1.12 5.09; F6 2.18 2.29 3.04; P7 2.09 0.93 2.17; F8 3.05 0.07 3.14; F9 1.89 -4.05 2.92; P10 1.40 -2.98 1.81; F11 0.82 -2.03 3.07; H12 -1.51 -1.03 1.76; Ru(s) 1.57 -1.18 0.09; Ru(s) 0.16 1.31 0.02; Ru(s) -1.25 -1.18 0.01; Ru(s) 2.90 1.20 0.04; Ru(s) 2.93 -3.50 0.05; Ru(s) 0.13 -3.54 0.04"}}, "notes": ["Whatever has over nine atoms other than H is in a wider cell than the rest. Each energy is taken against its own cell's clean slab."], "run_times": ["a search for a fragment's poses with the learned potential PET-MAD (112 atoms): 1,100 s on 16 vCPUs (AMD EPYC).", "a search for a step's saddles with the learned potential PET-MAD (112 atoms): 1,425 s on 16 vCPUs (AMD EPYC).", "rev-vdW-DF2 search for a saddle and its ends in our DFT code, with the learned potential PET-MAD choosing the steps, 2 runs (112 atoms): 1,308 to 2,269 s each on 16 vCPUs (AMD EPYC, Intel Xeon).", "rev-vdW-DF2 relaxation of a slab in our DFT code (100 atoms): 82 s on 16 vCPUs (AMD EPYC).", "rev-vdW-DF2 single point on a slab in our DFT code, with a search for lower electronic states, 3 runs (100 to 112 atoms): 47 to 988 s each on 16 vCPUs (AMD EPYC).", "r²SCAN+rVV10 single point on a slab in our DFT code, with a search for lower electronic states, 2 runs (100 to 112 atoms): 266 to 1,349 s each on 16 vCPUs (AMD EPYC, Intel Xeon).", "optB88-vdW single point on a slab in our DFT code, with a search for lower electronic states, 2 runs (100 to 112 atoms): 78 to 431 s each on 16 vCPUs (AMD EPYC, Intel Xeon).", "RPBE single point on a slab in our DFT code, with a search for lower electronic states, 2 runs (100 to 112 atoms): 54 to 259 s each on 16 vCPUs (AMD EPYC, Intel Xeon).", "searches for saddles and their ends with a learned potential, and not DFT (112 atoms): 31 s on one shared H100.", "rev-vdW-DF2 force constants of an adsorbate by finite differences in our DFT code, 2 runs (112 atoms): 1,255 to 1,330 s each on 16 vCPUs (AMD EPYC)."]}